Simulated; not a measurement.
{"formula": "Ba2Rh3O9", "space_group": "I23", "property": "relaxed structure and formation energy", "method": {"name": "r²SCAN", "program": "dft", "known_error": "On oxides and halides in our tests, it missed measured formation enthalpies by 0.07 eV per atom and volumes by 1% on average. Its competing phases and elements may have used any of our builds. Put on one zero, their energies agreed within 0.13 meV per atom in nine of ten, but about one magnetic run in fifty ended in another state."}, "notes": ["A learned potential took the relaxation's first steps, and DFT finished it. No distortion of lower symmetry was looked for, except any that an order of spins or orbitals brings, so the crystal may be unstable against one.", "The hull is built from a list of measured and predicted phases of these elements, in the same method. Most of those were relaxed by a learned potential and then loosely by DFT, which in a few left the potential's cell as it was.", "In our tests the cohesive energies of 22 transition metals missed by 0.4 eV per atom on average, and a compound carries its elements' errors in proportion.", "The states at the Fermi level are averaged over about 0.1 eV.", "A label such as O1 counts that element's sites, in the structure's order.", "The formation energy is relative to bcc Ba, fcc Rh and O₂ molecules.", "Our list of phases has no other structure of this formula, so none was compared.", "Without a U, r²SCAN can turn an insulating oxide or halide with moments into a metal.", "The calculation leaves out spin–orbit coupling, which is strong on Rh, and can change or remove the moments, and with them the order and any gap.", "r²SCAN can give a metal moments that are too large, or that the real one lacks, and can choose the wrong order."], "caution": "Some of these results are doubtful; see the notes after them.", "values": {"formation_energy_eV_per_atom": -1.528, "energy_above_hull_meV_per_atom": 10, "cohesive_energy_eV_per_atom": 4.81, "band_gap_eV": 0.0, "states_at_fermi_level_per_eV_per_atom": 0.4, "unenhanced_sommerfeld_coefficient_mJ_per_K2_per_mol_of_atoms": 0.94, "density_g_per_cm3": 5.82, "volume_Å3_per_atom": 14.83, "magnetic_order": "ferromagnetic", "kind_of_order_is_decided_in_this_method": false, "net_moment_μB_per_formula_unit": 5.0, "dimensions_of_bonding": 3, "is_polar": false, "nearest_neighbours_Å": {"Rh–O": 1.96, "Ba–O": 2.62}, "neighbours": {"Ba": "9 O (3 at 2.62, 3 at 2.75 and 3 at 3.00 Å)", "Rh": "6 O (4 at 1.96 and 2 at 1.98 Å) [RhO₆ octahedron, angles 81 to 101°]", "O1": "2 Rh at 1.96 Å (99° apart) and 2 Ba at 3.00 Å", "O2": "2 Rh at 1.96 and 1.98 Å (128° apart) and 2 Ba at 2.62 and 2.75 Å"}, "shortest_distances_of_other_pairs_Å": {"Rh–Rh": 2.97, "Ba–Rh": 3.44}, "lowest_mixture_of_other_formulas": [{"formula": "BaRhO3", "space_group": "Pnma", "share_of_atoms": 0.714, "formation_energy_eV_per_atom": -1.864, "structure_is_from": "our own calculations"}, {"formula": "RhO2", "space_group": "P4_2/mnm", "share_of_atoms": 0.214, "formation_energy_eV_per_atom": -0.956, "structure_is_from": "the Materials Project"}, {"formula": "O2", "space_group": "C2/m", "share_of_atoms": 0.071, "formation_energy_eV_per_atom": -0.028, "structure_is_from": "the Materials Project"}], "energy_above_that_mixture_meV_per_atom": 10}, "structure": {"cell": {"a": 9.4}, "sites": [["Ba", "8c", 0.188, 0.188, 0.188], ["Rh", "12e", 0.342, 0.5, 0], ["O", "12d", 0.3643, 0, 0], ["O", "24f", 0.0219, 0.3401, 0.7099]], "relaxed_in": "r²SCAN", "before_relaxation": {"source": "a guess, made by putting other elements into another crystal's structure, and relaxing or resizing it with learned potentials", "space_group": "I23", "cell": {"a": 9.341}, "sites": [["Ba", "8c", 0.1836, 0.1836, 0.1836], ["Rh", "12e", 0.3433, 0.5, 0], ["O", "12d", 0.358, 0, 0], ["O", "24f", 0.0207, 0.341, 0.7078]]}}, "notes_on_the_results": {"notes": ["Through its 9 O, Ba shares faces with 3 Rh, edges with 3 Rh, and corners with 9 Ba and 3 Rh. Through its 6 O, Rh shares faces with 2 Ba, edges with 2 Ba and 1 Rh, and corners with 2 Ba and 4 Rh (Rh–O–Rh 128°).", "The relaxed crystal is itself among the listed phases, one built by analogy with a form of Ba₂Ir₃O₉.", "The magnetic order is undecided, since the lowest states are too close to rank with confidence."]}, "run_times": {"relaxation_and_ground_state": ["The learned potential PET-MAD, first guess at the structure, which DFT may not use (28 atoms): 12 s on 4 vCPUs (Intel Xeon).", "r²SCAN single point, 3 runs (28 atoms): from 16 s (4×4×4 k-mesh, light settings) to 29 s (4×4×4 k-mesh, spin-polarised, light settings) on 4 vCPUs (AMD EPYC), summing to 67 s.", "r²SCAN single point, 13 runs (spin-polarised): from 15 s (56 atoms, 32 k-points, light settings) to 5.0 min (112 atoms, 16 k-points, light settings) on 16 vCPUs (AMD EPYC), summing to 15 min.", "r²SCAN relaxation, 5 runs (spin-polarised): from 37 s (28 atoms, 5×5×5 k-mesh, 8 steps) to 2.9 min (56 atoms, 50 k-points, 8 steps) on 16 vCPUs (AMD EPYC), summing to 8.3 min.", "r²SCAN single point with band energies, 2 runs (28 atoms, 6×6×6 k-mesh, spin-polarised): 32 s (bands at 7 k-points) and 40 s (bands at 35 k-points) on 16 vCPUs (AMD EPYC).", "Together these used 6.7 vCPU-hours."]}}